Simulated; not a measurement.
{"formula": "Nb2O5", "space_group": "P2_12_12_1", "property": "orbital make-up of the electronic states", "method": {"name": "r²SCAN, with Löwdin's projections of the states", "program": "our DFT code", "known_error": "In our tests on 61 crystals, our DFT code and VASP agreed within 0.05 eV on a centre and 1 point on a share nine times in ten, but another choice of orbitals often changes a share by 10 to 60% of itself, and typically moves a centre by 0.1 eV, or by 0.3 for an early metal's d and 0.7 for a metal's p."}, "notes": ["Our DFT code projects the states on free atoms' orbitals, made orthogonal by Löwdin's method, and our own script averages over energy, so counts and shares are approximate.", "A shell's centre is the mean energy of the middle 80% of its filled states, over all its element's atoms, and its marks are the means around their 10% and 90% points. Its count includes its share of the bonds, so a formally empty shell has one too.", "What a shell has below the lowest energy that is counted, as in the 2s bands of N, O and F, is left out, so its count can be short.", "Energies are from the valence-band top, and states are counted down to −12 eV. A shell may have gaps between its marks, so its centre is a mean and needn't be a level. Weight in a distant band can pull a mark far out, and the centre too.", "The shares of the highest filled and the lowest empty state are means over any states that are degenerate with them. Those within 0.3 eV can differ, since a flatter band nearby can outweigh that state.", "The rest of the states lies in shells that aren't named, such as most elements' outer s, or in no orbital, as between the atoms. Most metals' empty p shells aren't projected on, so their neighbours' counts and shares take in part of that weight.", "The remaining notes are on the crystal's structure and ground state.", "In a wide-gap oxide of Ti, V, Nb, Ta, Mo or W, the gap in r²SCAN is typically 0 to 15% below the measured edge of absorption, by our tests."], "caution": "The crystal's structure or ground state is in some doubt; see the notes after the results.", "structure": {"cell": {"a": 5.068, "b": 7.406, "c": 10.91}, "sites": [["Nb", "4a", 0.0796, 0.052, 0.2429], ["Nb", "4a", 0.1646, 0.5891, 0.9549], ["O", "4a", 0.0141, -0.0144, 0.4144], ["O", "4a", 0.0583, 0.3087, 0.5464], ["O", "4a", 0.1034, 0.0108, 0.6849], ["O", "4a", 0.1373, 0.6142, 0.3907], ["O", "4a", 0.1161, 0.3027, 0.2927]], "relaxed_in": "r²SCAN", "starting_structure": "a calculated one from the Materials Project"}, "values": {"filled_shells": {"Nb 4d": {"electrons_per_atom": 2.5, "centre_eV": -3.46, "lower_mark_eV": -4.7, "upper_mark_eV": -1.6}, "O 2p": {"electrons_per_atom": 4.8, "centre_eV": -2.15, "lower_mark_eV": -4.3, "upper_mark_eV": -0.5}}, "shares_within_0.3_eV_of_the_valence_band_top_percent": {"O 2p": 97, "Nb 4d": 2, "the rest": 1}, "shares_within_0.3_eV_of_the_conduction_band_bottom_percent": {"Nb 4d": 85, "O 2p": 11, "the rest": 3}, "shares_of_the_highest_filled_state_percent": {"O 2p": 98, "Nb 4d": 1, "the rest": 1}, "shares_of_the_lowest_empty_state_percent": {"Nb 4d": 85, "O 2p": 11, "the rest": 3}}, "ground_state": {"method": "r²SCAN", "program": "our DFT code", "energy_above_hull_meV_per_atom": 66, "magnetic_order": "none"}, "notes_on_the_results": {"notes": ["The remaining notes are on the crystal's structure and ground state.", "The crystal's relaxation moved far from the starting structure.", "The crystal lies 66 meV per atom above another structure of this formula, a measured one (COD 1528678) in space group C2/c."]}, "run_times": {"this_property": ["Our DFT code, r²SCAN single point with density of states (28 atoms, 60 k-points, 440-point k-mesh for the density of states): 85 s on 16 vCPUs (AMD EPYC)."]}}